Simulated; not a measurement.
{"formula": "Mo3AuN", "space_group": "Pm-3m", "property": "electric field gradients and quadrupole couplings", "method": {"name": "r²SCAN", "program": "dft", "known_error": "In our tests on 74 crystals, 83 quadrupole couplings of various elements lay typically 10% from the measured ones, and within 25% four times in five, though small ones can be far off."}, "notes": ["The gradients are for atoms at rest. Vzz is the tensor's principal value of largest size. A coupling is the size of eQVzz/h, for the isotope's tabulated quadrupole moment Q (Stone, IAEA, INDC(NDS)-0833, 2021).", "Spin–orbit coupling is left out, which can move the gradients at and beside Au. In our tests it moved some heavy elements' by next to nothing, and Bi's in Bi₂Se₃ by over half."], "values": {"sites": {"Mo": {"Vzz_1e21_V_per_m2": -11.6, "asymmetry": 0.0, "Vzz_axis": "along ⟨100⟩ (towards a neighbouring N)", "isotope": "95Mo", "quadrupole_coupling_size_MHz": 6.18, "highest_NQR_line_MHz": 1.85}, "Au": {"Vzz_1e21_V_per_m2": 0.0}, "N": {"Vzz_1e21_V_per_m2": 0.0}}}, "structure": {"cell": {"a": 4.11}, "sites": [["Mo", "3c", 0, 0.5, 0.5], ["Au", "1a", 0, 0, 0], ["N", "1b", 0.5, 0.5, 0.5]], "relaxed_in": "r²SCAN", "starting_structure": "a calculated one from the Open Quantum Materials Database"}, "ground_state": {"method": "r²SCAN", "program": "dft", "energy_above_hull_meV_per_atom": 123, "magnetic_order": "none"}, "notes_on_the_results": {"notes": ["Among the atoms of Mo, Vzz lies along 3 different directions.", "By Löwdin's projections, Mo's d orbitals hold 5.21 electrons, and dxy + dx²−y² − (dxz + dyz)/2 − dz² is +0.22, with z along the axis of Vzz. These counts move charge from anions to cations, so they compare only between sites with like neighbours, and to about 0.03 electron. A positive imbalance makes Vzz more positive, but uneven p orbitals, which aren't counted, often outweigh it."]}, "run_times": {"this_property": ["r²SCAN single point with electric field gradients, 2 runs (5 atoms): 15 s (2,916 k-points) and 23 s (5,488 k-points) on 4 vCPUs (Intel Xeon).", "r²SCAN single point (5 atoms, 1,372 k-points): 6 s on 4 vCPUs (Intel Xeon).", "Together these used 2.9 vCPU-minutes."]}}